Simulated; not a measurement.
{"formula": "Ca4LaO(BO3)3", "space_group": "Cm", "property": "the elastic constants, and the bulk, shear and Young's moduli", "method": {"name": "small strains, starting from the crystal as relaxed in rev-vdW-DF2", "program": "VASP 6.6.1", "run_in": "rev-vdW-DF2", "as_run": ["VASP strained the relaxed crystal, in rev-vdW-DF2."], "in_general": "The cell is strained slightly along each independent direction, its atoms are relaxed, and the elastic constants are read from the stresses, in the ground state's own method and magnetic order. The moduli are Hill's means for a dense polycrystal at 0 K. They say how a perfect crystal gives at first, and nothing of when it yields or breaks. Our DFT code, VASP or ABINIT gives the forces and stresses, and our own scripts fit the constants to them. Outside our DFT code they also relax the atoms, and they correct VASP's stress for its cutoff."}, "notes": ["VASP strained the relaxed crystal, in rev-vdW-DF2."], "structure": {"cell": {"a": 8.142, "b": 16.076, "c": 3.621, "beta": 101.33}, "sites": [["Ca", "4b", 0, 0.1142, 0], ["Ca", "4b", 0.1286, 0.3181, 0.3367], ["La", "2a", 0.3535, 0, 0.6641], ["B", "2a", 0.7403, 0, 0.3756], ["B", "4b", 0.3133, 0.1956, 0.758], ["O", "2a", 0.1729, 0, 0.0808], ["O", "2a", 0.5665, 0, 0.2753], ["O", "4b", 0.1593, 0.1688, 0.5584], ["O", "4b", 0.3233, 0.2705, 0.9484], ["O", "4b", 0.3254, 0.4249, 0.4251], ["O", "4b", 0.4564, 0.1479, 0.7616]], "relaxed_in": "rev-vdW-DF2", "starting_structure": "a measured one from the Crystallography Open Database"}, "values": {"bulk_modulus_in_GPa": 99, "shear_modulus_in_GPa": 40, "Young's_modulus_in_GPa": 105}, "notes_on_the_results": {"notes": ["Elastic constants in GPa (atoms relaxed under strains of about 1%, x along a and y in the plane of a and b): C₁₁ = 153, C₁₂ = 65.2, C₁₃ = 81.8, C₂₂ = 159, C₂₃ = 64.3, C₃₃ = 154, C₄₄ = 31.2, C₅₅ = 38.9, C₆₆ = 46.1, C₁₅ = −1.5, C₂₅ = 0.8, C₃₅ = 5.2, C₄₆ = 5.6.", "A polycrystal, by Hill's mean: bulk modulus 98.8 GPa, shear modulus 39.5 GPa, Young's modulus 105 GPa, Poisson's ratio 0.32."]}, "run_times": {"this_calculation": ["The learned potential PET-OMat, finite-difference Hessian to precondition DFT's relaxation, 9 runs (18 atoms): 17 to 30 s each on 4 vCPUs (AMD EPYC), summing to 3.6 min.", "VASP, rev-vdW-DF2 relaxation in a fixed cell for the elastic constants, 9 runs (18 atoms, 81 k-points): from 85 s (2 steps) to 9.8 min (7 steps) on 32 vCPUs, summing to 51 min.", "Together these used 28 vCPU-hours."]}}